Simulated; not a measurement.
{"formula": "Ca6Au2N3Cl", "space_group": "P-3m1", "property": "Mössbauer parameters", "of": {"nucleus": "197Au"}, "method": {"name": "r²SCAN", "program": "dft", "known_error": "Those of linear gold(I) were 11 to 38% too small, and those of square-planar gold(III) up to 1.9 mm/s off, most of all where the measured one is near zero."}, "notes": ["Spin–orbit coupling is left out, which can move the gradients at and beside Au. In our tests it moved some heavy elements' by next to nothing, and Bi's in Bi₂Se₃ by over half.", "The line was fitted to shifts from −1.47 to +2.45 mm/s, so one outside that range may be further off.", "The remaining notes are on the crystal's structure and ground state.", "With spin–orbit coupling a gap in r²SCAN is usually too narrow, so it needn't be nearer the real one than the gap without."], "caution": "The crystal's structure or ground state is in some doubt; see the notes after the results.", "structure": {"cell": {"a": 3.638, "c": 20.683}, "sites": [["Ca", "2c", 0, 0, 0.2812], ["Ca", "2d", "1/3", "2/3", 0.0596], ["Ca", "2d", "1/3", "2/3", 0.5999], ["Au", "2d", "1/3", "2/3", 0.8296], ["N", "1a", 0, 0, 0], ["N", "2d", "1/3", "2/3", 0.3414], ["Cl", "1b", 0, 0, 0.5]], "relaxed_in": "r²SCAN", "starting_structure": "a calculated one, made by putting other elements into a structure from the Materials Project or the Crystallography Open Database and relaxing it with the learned potential PET-OMat"}, "values": {"sites": {"Au": {"isomer_shift_mm_per_s": null, "quadrupole_splitting_mm_per_s": 1.68, "Vzz_1e21_V_per_m2": 15.9, "asymmetry": 0, "Vzz_axis": "along c"}}}, "ground_state": {"method": "r²SCAN", "program": "dft", "energy_above_hull_meV_per_atom": 12, "magnetic_order": "none"}, "notes_on_the_results": {"notes": ["The parameters are for atoms at rest. Velocities are for the γ ray of 77.3 keV. The splitting has the sign of eQVzz, for the ground level's tabulated quadrupole moment Q of +547 mb (Stone, IAEA, INDC(NDS)-0833, 2021).", "At Au the isomer shift comes out as +8.44 mm/s.", "By Löwdin's projections in the DFT code, Au's d orbitals hold 9.80 electrons, and dxy + dx²−y² − (dxz + dyz)/2 − dz² is +0.03, with z along the axis of Vzz. These counts move charge from anions to cations, so they compare only between sites with like neighbours, and to about 0.03 electron. A positive imbalance makes Vzz more positive, but uneven p orbitals, which aren't counted, often outweigh it.", "The isomer shift is against a source in Pt, from the density at the nucleus by a straight line that is fitted to the measured shifts of 12 sites. It misses those by nearly a fifth of their range, so the shift isn't given as a value.", "The remaining notes are on the crystal's structure and ground state.", "In our tests on compounds of Rh, Ir, Pd, Pt or Au with oxygen or a halogen, so narrow a gap in r²SCAN was typically 45 to 65% narrower than HSE06's, which may itself be too wide."]}, "run_times": {"this_property": ["r²SCAN single point with electric field gradients (12 atoms, 200 k-points): 12 s on 4 vCPUs (Intel Xeon).", "r²SCAN single point (12 atoms, 200 k-points): 15 s on 4 vCPUs (Intel Xeon).", "Together these used 1.8 vCPU-minutes."]}}